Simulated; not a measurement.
{"formula": "NaPu2F9", "space_group": "Cc", "property": "electric field gradients and quadrupole couplings", "method": {"name": "r²SCAN+U (U = 1 eV on Pu)", "program": "dft", "known_error": "In our tests on 74 crystals, none a known magnet or with a U, 83 quadrupole couplings lay typically 10% from the measured ones, but small ones can be far off, and in four salts with nearly degenerate d orbitals Fe's Mössbauer splittings were mostly 1.6 to 3 times too large."}, "notes": ["The gradients are for atoms at rest. Vzz is the tensor's principal value of largest size. A coupling is the size of eQVzz/h, for the isotope's tabulated quadrupole moment Q (Stone, IAEA, INDC(NDS)-0833, 2021). A site's number counts its element's sites in the structure's order.", "Spin–orbit coupling is left out, which can move the gradients at and beside Pu. In our tests it moved some heavy elements' by next to nothing, and Bi's in Bi₂Se₃ by over half.", "The gradients are those of the magnetic state, whose order, uneven filling of the orbitals or slight distortion can give a site a gradient or an asymmetry that the structure's symmetry forbids. Where it makes a site's atoms differ, the largest is given. An NQR line leaves out the hyperfine field of that order, which would split it.", "The remaining notes are on the crystal's structure and ground state.", "r²SCAN+U can choose the wrong magnetic order, or give one to a crystal that really has none."], "caution": "Some of these results are doubtful; see the notes after them.", "structure": {"cell": {"a": 11.447, "b": 6.833, "c": 8.639, "beta": 102.39}, "sites": [["Na", "4a", 0, 0.1025, 0], ["Pu", "4a", 0.1798, 0.4094, 0.4182], ["Pu", "4a", 0.2788, 0.0909, 0.7825], ["F", "4a", 0.119, 0.1158, 0.2793], ["F", "4a", 0.123, 0.1688, 0.5746], ["F", "4a", 0.1291, 0.2669, 0.8678], ["F", "4a", 0.1516, 0.454, 0.1482], ["F", "4a", 0.3018, 0.048, 0.0508], ["F", "4a", 0.3297, 0.2292, 0.3395], ["F", "4a", 0.3366, 0.3278, 0.6222], ["F", "4a", 0.3374, 0.3885, 0.9128], ["F", "4a", 0.4791, 0.0757, 0.8508]], "relaxed_in": "r²SCAN+U (U = 1 eV on Pu)", "starting_structure": "a guess, made by putting other elements into another crystal's structure, and relaxing or resizing it with learned potentials"}, "values": {"sites": {"Na": {"Vzz_1e21_V_per_m2": 0.67, "asymmetry": 0.62, "Vzz_axis": "at 72° to its shortest bond (to F)", "isotope": "23Na", "quadrupole_coupling_size_MHz": 1.68, "highest_NQR_line_MHz": 0.891}, "Pu1": {"Vzz_1e21_V_per_m2": null}, "Pu2": {"Vzz_1e21_V_per_m2": null}, "F1": {"Vzz_1e21_V_per_m2": -4.61, "asymmetry": 0.92}, "F2": {"Vzz_1e21_V_per_m2": -5.68, "asymmetry": 0.69}, "F3": {"Vzz_1e21_V_per_m2": -6.29, "asymmetry": 0.61}, "F4": {"Vzz_1e21_V_per_m2": 7.17, "asymmetry": 0.28}, "F5": {"Vzz_1e21_V_per_m2": 7.61, "asymmetry": 0.22}, "F6": {"Vzz_1e21_V_per_m2": -5.8, "asymmetry": 0.86}, "F7": {"Vzz_1e21_V_per_m2": -6.01, "asymmetry": 0.65}, "F8": {"Vzz_1e21_V_per_m2": -5.56, "asymmetry": 0.84}, "F9": {"Vzz_1e21_V_per_m2": 6.25, "asymmetry": 0.38}}}, "ground_state": {"method": "r²SCAN+U", "program": "dft", "energy_above_hull_meV_per_atom": 0, "magnetic_order": "ferromagnetic", "kind_of_order_is_decided_in_this_method": false}, "notes_on_the_results": {"notes": ["In 10²¹ V/m², Vzz comes out as +8.23 (asymmetry 0.47) at Pu1 and +6.8 (asymmetry 0.69) at Pu2. That isn't given as a value, since the f shell may be partly filled, and this calculation can't be relied on for which of its orbitals are filled.", "Where the asymmetry is near 1, Vzz's sign and axis say little.", "The remaining notes are on the crystal's structure and ground state.", "The ground state's moments on plutonium are the spins alone, without the orbital moments that spin–orbit coupling brings. The real moments on plutonium, and their order, may be quite different, or they may vanish.", "The magnetic order is undecided, since the lowest states are too close to rank with confidence.", "The gap depends on the order: in r²SCAN+U and on the same k-points, another state, with opposed spins and no net moment, has a gap that is 0.07 eV wider.", "The electrons with a U may settle in several states, and this is the lowest that a search found in this cell."]}, "run_times": {"this_property": ["r²SCAN+U single point with electric field gradients (24 atoms, 144 k-points, spin-polarised): 1.8 min on 16 vCPUs (Intel Xeon)."]}}